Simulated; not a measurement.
{"formula": "MnV4O12", "space_group": "P1", "property": "relaxed structure and formation energy", "method": {"name": "r²SCAN+U (U = 1.7 eV on Mn and 1 eV on V)", "program": "dft", "known_error": "On oxides and halides with a U in our tests, it missed measured formation enthalpies by 0.03 eV per atom and volumes by 1% on average. Its competing phases and elements may have used any of our builds. Put on one zero, their energies agreed within 0.13 meV per atom in nine of ten, but about one magnetic run in fifty ended in another state."}, "notes": ["A learned potential took the relaxation's first steps, and DFT finished it. No distortion of lower symmetry was looked for, except any that an order of spins or orbitals brings, so the crystal may be unstable against one.", "The hull is built from a list of measured and predicted phases of these elements, in the same method. Most of those were relaxed by a learned potential and then loosely by DFT, which in a few left the potential's cell as it was.", "The energies of the metals with a U, and of O₂, F₂ and Cl₂, each have a shift that is fitted to measured formation enthalpies.", "A label such as V1 counts that element's sites, in the structure's order.", "The formation energy is relative to Mn's fitted energy, V's fitted energy and O₂'s fitted energy.", "The relaxed crystal is itself among the listed phases, one from the Materials Project.", "In our tests on oxides, the gap in r²SCAN with a U missed measured ones by 0.5 eV on average, and was about as often too wide as too narrow.", "r²SCAN+U can choose the wrong magnetic order, or give one to a crystal that really has none."], "values": {"formation_energy_eV_per_atom": -2.145, "energy_above_hull_meV_per_atom": 70, "band_gap_eV": 1.94, "density_g_per_cm3": 4.05, "volume_Å3_per_atom": 10.86, "magnetic_order": "antiferromagnetic", "kind_of_order_is_decided_in_this_method": true, "net_moment_μB_per_formula_unit": 0.0, "dimensions_of_bonding": 3, "is_polar": true, "nearest_neighbours_Å": {"V–O": 1.6, "Mn–O": 1.82}, "neighbours": {"Mn": "6 O at 1.82 to 1.97 Å [MnO₆ octahedron, angles 81 to 101°]", "V1": "6 O (3 at 1.65 to 1.82 and 3 at 2.09 to 2.27 Å) [VO₆ octahedron, uneven bonds, angles 69 to 104°]", "V2 and V4": "6 O at 1.61 to 2.26 Å [VO₆ octahedron, uneven bonds, angles 75 to 103°]", "V3": "6 O (1 at 1.60, 4 at 1.80 to 2.03 and 1 at 2.34 Å) [VO₆ octahedron, uneven bonds, angles 75 to 102°]", "O1, O2, O9 and O10": "1 Mn at 1.82 to 1.92 Å and 2 V (1 at 1.80 to 1.86 and 1 at 2.09 to 2.27 Å)", "O3, O5, O8 and O12": "2 V (1 at 1.63 to 1.68 and 1 at 1.92 to 2.12 Å) (143 to 148° apart)", "O4 and O7": "2 V (1 at 1.60 to 1.61 and 1 at 2.17 to 2.26 Å) (139 to 144° apart)", "O6": "2 V at 1.74 and 2.34 Å and 1 Mn at 1.89 Å", "O11": "2 V at 1.82 and 2.03 Å and 1 Mn at 1.97 Å"}, "shortest_distances_of_other_pairs_Å": {"Mn–V": 2.8, "V–V": 3.44}, "lowest_mixture_of_other_formulas": [{"formula": "V2O5", "space_group": "P4/n", "share_of_atoms": 0.824, "formation_energy_eV_per_atom": -2.296, "structure_is_from": "our own calculations"}, {"formula": "MnO2", "space_group": "P4_2/mnm", "share_of_atoms": 0.176, "formation_energy_eV_per_atom": -1.836, "structure_is_from": "the Materials Project"}], "energy_above_that_mixture_meV_per_atom": 70}, "structure": {"cell": {"a": 4.842, "b": 5.239, "c": 7.332, "alpha": 83.16, "beta": 88.87, "gamma": 88.87}, "sites": [["Mn", "1a", -0.001, -0.0025, -0.0002], ["V", "1a", 0.0126, 0.5984, 0.7774], ["V", "1a", 0.4712, 0.1007, 0.2851], ["V", "1a", 0.5162, 0.1284, 0.7699], ["V", "1a", 0.9764, 0.5876, 0.3072], ["O", "1a", 0.1133, 0.668, 0.0685], ["O", "1a", 0.1977, 0.9552, 0.7758], ["O", "1a", 0.1917, 0.3388, 0.3641], ["O", "1a", 0.3208, 0.8429, 0.3743], ["O", "1a", 0.3211, 0.4533, 0.7516], ["O", "1a", 0.3329, 0.1415, 0.0663], ["O", "1a", 0.6151, 0.1279, 0.5606], ["O", "1a", 0.6902, 0.4506, 0.2637], ["O", "1a", 0.7176, 0.8518, 0.8786], ["O", "1a", 0.8133, 0.9684, 0.2267], ["O", "1a", 0.8273, 0.3141, 0.8771], ["O", "1a", 0.8903, 0.6463, 0.5668]], "relaxed_in": "r²SCAN+U (U = 1.7 eV on Mn and 1 eV on V)", "before_relaxation": {"source": "a calculated one from the Materials Project", "space_group": "P1", "cell": {"a": 4.942, "b": 5.325, "c": 7.451, "alpha": 83.71, "beta": 88.97, "gamma": 88.99}, "sites": [["Mn", "1a", 0, 0, 0], ["V", "1a", 0.0128, 0.601, 0.7801], ["V", "1a", 0.4733, 0.1044, 0.2863], ["V", "1a", 0.5159, 0.1308, 0.7741], ["V", "1a", 0.9786, 0.5929, 0.3071], ["O", "1a", 0.1094, 0.668, 0.0664], ["O", "1a", 0.1974, 0.9525, 0.7778], ["O", "1a", 0.1978, 0.3433, 0.359], ["O", "1a", 0.3165, 0.8447, 0.3708], ["O", "1a", 0.3202, 0.4501, 0.7556], ["O", "1a", 0.3381, 0.1402, 0.0641], ["O", "1a", 0.6069, 0.1279, 0.5608], ["O", "1a", 0.6941, 0.4463, 0.2659], ["O", "1a", 0.7197, 0.852, 0.8768], ["O", "1a", 0.8129, 0.9654, 0.2279], ["O", "1a", 0.8266, 0.3141, 0.8767], ["O", "1a", 0.8952, 0.6452, 0.5664]]}}, "notes_on_the_results": {"notes": ["The lowest orders that were compared lie within 1 meV per magnetic atom of each other, so in this method the crystal would order only below about 10 K, if at all, unless other pairs of spins couple more strongly.", "Through its 6 O, Mn shares a face with 1 V, edges with 3 V, and corners with 3 V. Through its 6 O, each V shares a face with 0 to 1 Mn, edges with 0 to 2 Mn, and corners with 0 to 2 Mn and 6 V (V–O–V 128 to 148°).", "The V₂O₅ in the mixture lies 11 meV per atom below a measured form, which is in space group Pmmn (COD 2020756).", "Another structure of this formula, one from the Materials Project in space group C2, lies 4 meV per atom below the crystal, which counts as a tie, and its volume is about 25% larger.", "Occupations of the d shells' natural orbitals, out of 1 for each spin, with U = 1.7 eV on Mn and 1 eV on V: Mn, majority 0.99 × 3, 0.49, 0.48 and minority 0.33, 0.32, 0.14, 0.13, 0.12; V1, 0.37, 0.35, 0.31, 0.29, 0.26 in both spins; V2, majority 0.39, 0.34, 0.32, 0.30, 0.24 and minority 0.38, 0.34, 0.31, 0.30, 0.23; V3, 0.38, 0.35, 0.32, 0.30, 0.22 in both spins. Other sites are left out.", "Whether the band gap is direct is left open, since the calculated cell, of 34 atoms, is nearly 4 copies of a smaller one, whose bands it folds together."]}, "run_times": {"relaxation_and_ground_state": ["The learned potential PET-OMat, first guess at the structure, which DFT may not use (17 atoms): 10 s on 4 vCPUs (Intel Xeon).", "r²SCAN+U single point, 14 runs (spin-polarised): from 10 s (17 atoms, 64 k-points, light settings) to 50 s (34 atoms, 108 k-points) on 16 vCPUs (AMD EPYC), summing to 5.4 min.", "r²SCAN+U single point (17 atoms, 60 k-points, light settings): 20 s on 4 vCPUs (AMD EPYC).", "r²SCAN+U relaxation (17 atoms, 60 k-points, spin-polarised, 9 steps): 35 s on 16 vCPUs (AMD EPYC).", "r²SCAN+U single point with band energies, 3 runs (34 atoms, 108 k-points, spin-polarised): from 50 s (bands at 37 k-points) to 2.1 min (bands at 106 k-points) on 16 vCPUs (AMD EPYC), summing to 4.0 min.", "Together these used 2.7 vCPU-hours."]}}